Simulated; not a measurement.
{"formula": "Zr5Mn4Ir", "space_group": "P4/mmm", "property": "magnetic moments under pressure", "method": {"name": "r²SCAN, from cells of slightly less and more volume with the shape and atoms relaxed, at 0 K", "program": "dft", "known_error": "In our tests of r²SCAN on three strongly magnetic metals, the net moment's fall with pressure was within 12% of the measured one in two of them, but three times too small in YFe₂, and in 29 crystals whose d ln m/d ln V was 1 or more, another meta-GGA found no magnetic order in half, and typically differed by a factor of two in the rest."}, "notes": ["r²SCAN can give V, Cr or Mn moments that are too large, or that the real metal lacks, and may then make it far too soft. In one test, on ten metals in which a third or more of the atoms were of those elements and had at least 1 μB, three bulk moduli were 24 to 43% below the measured ones, and the rest within 18%.", "The values leave out spin–orbit coupling.", "The remaining notes are on the crystal's structure and ground state.", "r²SCAN can give a metal moments that are too large, or that the real one lacks, and can choose the wrong order.", "r²SCAN's large moments on Mn made several metals' volumes over 5% too large in our tests."], "caution": "The crystal's structure or ground state is in some doubt; see the notes after the results.", "structure": {"cell": {"a": 3.103, "c": 19.38}, "sites": [["Zr", "1a", 0, 0, 0], ["Zr", "2g", 0, 0, 0.2055], ["Zr", "2g", 0, 0, 0.4073], ["Mn", "2h", 0.5, 0.5, 0.1016], ["Mn", "2h", 0.5, 0.5, 0.306], ["Ir", "1d", 0.5, 0.5, 0.5]], "relaxed_in": "r²SCAN", "starting_structure": "a guess, made by putting other elements into a known structure and scaling its cell"}, "values": {"log_moment_slope_with_log_volume": 0.84, "hydrostatic_bulk_modulus_GPa": 97.1}, "ground_state": {"method": "r²SCAN", "program": "dft", "energy_above_hull_meV_per_atom": 141, "magnetic_order": "antiferromagnetic"}, "notes_on_the_results": {"notes": ["With 2% less and more volume (steps of 0.02 in ln V), and the shape and atoms relaxed, in the same magnetic order, the pressure changes by +2.02 and −1.87 GPa, which is a bulk modulus of 97.1 GPa. Each 1% of volume changes a by 0.29% and c by 0.43%.", "The integral of the spin density's size, which is 1.80 μB per atom, changes by −1.71% when squeezed and by +1.65% when stretched, so d ln m/d ln V is 0.84.", "The remaining notes are on the crystal's structure and ground state.", "The crystal's relaxation moved far from the starting structure."]}, "run_times": {"this_property": ["r²SCAN relaxation in a fixed cell, 7 runs (10 atoms, 484 k-points, spin-polarised): from 43 s (2 steps) to 1.8 min (4 steps) on 16 vCPUs (Intel Xeon), summing to 7.0 min."]}}